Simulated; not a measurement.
{"formula": "MgAu6Zn8", "space_group": "R-3", "property": "electric field gradients and quadrupole couplings", "method": {"name": "r²SCAN", "program": "dft", "known_error": "These runs use's own PAW data, which differ from the ground state's."}, "notes": ["The gradients are for atoms at rest. Vzz is the tensor's principal value of largest size. A coupling is the size of eQVzz/h, for the isotope's tabulated quadrupole moment Q (Stone, IAEA, INDC(NDS)-0833, 2021). A site's number counts its element's sites in the structure's order.", "Spin–orbit coupling is left out, which can move the gradients at and beside Au. In our tests it moved some heavy elements' by next to nothing, and Bi's in Bi₂Se₃ by over half."], "caution": "Some of these results are doubtful; see the notes after them.", "structure": {"cell": {"a": 7.54, "c": 15.941}, "sites": [["Mg", "3a", 0, 0, 0], ["Au", "18f", 0.002, 0.341, 0.0555], ["Zn", "6c", 0, 0, 0.3314], ["Zn", "18f", 0.0007, 0.3255, 0.8816]], "relaxed_in": "r²SCAN", "starting_structure": "a calculated one from the Alexandria database"}, "values": {"sites": {"Mg": {"Vzz_1e21_V_per_m2": 2.36, "asymmetry": 0.0, "isotope": "25Mg", "quadrupole_coupling_size_MHz": 11.4, "highest_NQR_line_MHz": 3.41}, "Au": {"Vzz_1e21_V_per_m2": -10.2, "asymmetry": 0.33, "Vzz_axis": "at 21° to its shortest bond (to Zn)", "isotope": "197Au", "quadrupole_coupling_size_MHz": 135, "highest_NQR_line_MHz": 68.9}, "Zn1": {"Vzz_1e21_V_per_m2": 7.05, "asymmetry": 0.0, "isotope": "67Zn", "quadrupole_coupling_size_MHz": 20.8, "highest_NQR_line_MHz": 6.24}, "Zn2": {"Vzz_1e21_V_per_m2": -4.86, "asymmetry": 0.25, "isotope": "67Zn", "quadrupole_coupling_size_MHz": 14.3, "highest_NQR_line_MHz": 4.25}}}, "ground_state": {"method": "r²SCAN", "program": "dft", "energy_above_hull_meV_per_atom": 13, "magnetic_order": "none"}, "notes_on_the_results": {"notes": ["By Löwdin's projections in the DFT code, Au's d orbitals hold 9.79 electrons, and dxy + dx²−y² − (dxz + dyz)/2 − dz² is +0.01, with z along the axis of Vzz. These counts move charge from anions to cations, so they compare only between sites with like neighbours, and to about 0.03 electron. A positive imbalance makes Vzz more positive, but uneven p orbitals, which aren't counted, often outweigh it.", "The gradient at Au is less sure than the known error says. Those of linear gold(I) were 11 to 38% too small, and those of square-planar gold(III) up to 1.9 mm/s off, most of all where the measured one is near zero.", "At Mg, Zn1 and Zn2, a coarser mesh of k-points may change the gradient by up to a quarter, or by 0.04 × 10²¹ V/m² where it is small."]}, "run_times": {"this_property": ["r²SCAN single point with electric field gradients (15 atoms, 784 k-points): 66 s on 4 vCPUs (Intel Xeon).", "r²SCAN single point with electric field gradients on a coarser k-mesh as a check (15 atoms, 7×7×7 k-mesh): 41 s on 4 vCPUs (Intel Xeon).", "r²SCAN single point (15 atoms, 7×7×7 k-mesh): 19 s on 16 vCPUs (Intel Xeon).", "Together these used 12 vCPU-minutes."]}}